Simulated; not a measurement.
{"material": "amorphous SiO₂/largely crystalline HfO₂ with an oxide layer of 75% Sr and 25% Ga", "family": "dipole layers between amorphous silica and largely crystalline hafnia", "design": {"dopant": "Sr", "codopant": "Ga", "share": 25}, "added_cations_1e14_per_cm2": {"Ga": 1.81, "Sr": 5.44}, "method": "Learned potentials made this structure. NEP89 quenched the two films, and PET-MAD relaxed them, and then, with every mass set to 25 u, melted the middle of the stack at 5000 K, held it at 3200 K for 4.5 ps, cooled it to 1400 K in 9 ps and then to 100 K, and relaxed it. r²SCAN at 500 eV (PAW, Γ point, dipole correction) then relaxed it for up to 12 steps, towards 0.12 eV/Å. Atoms tagged 0 stayed where the potentials put them, and those tagged 2 moved as one body. The undoped stacks' and crystalline oxides' values were calculated beforehand in the DFT code, with the same PAW files. A threshold shift is the vacuum step of a blank, which is the same stack with a layer of HfO₂, less this stack's.", "check_against_measurements": "This method missed its check: for six elements, differences between mean shifts were 0.32 V off, where 0.25 was allowed and predicting no change gives 0.44. That supports a large change's direction, and not its size. The other quantities are unchecked. No measured shift was compared for Ga. Measured with Sr alone, in other stacks: the most negative of five caps of unknown dose (Kirsch et al., Applied Physics Letters, 2008), whose shifts were 0.25 to 0.6 V in size (Sivasubramani et al., VLSI Symposium 2007).", "limits": "There is no silicon channel, gate metal or fixed charge, and the layer was put at the interface by hand. The potentials have no explicit long-range electrostatics. PET-MAD's energies favour large dipoles more than r²SCAN's do, so it probably exaggerates differences between layers. The slab's free faces can set its gap. The melt's height is fixed by an assumed volume for each oxide, which the added thickness mostly repeats.", "note": "This is one small glass. Its step scatters from glass to glass by 0.6 to 1.2 V, depending on the layer, so only the mean of many is a prediction. A state's shares are as the DFT code divides it among the atoms, and another division would give other shares.", "zero_of_the_shifts": "The blank only adds HfO₂ to HfO₂, which should shift nothing, yet its vacuum step lies 0.26 ± 0.05 V from that of the stack with no layer, for an unknown cause. So the zero of these shifts is unsure by about that much, and those from the blank were mostly more negative than the measured ones.", "threshold_shift_of_all_cells_V": {"mean": -0.777, "standard_error": 0.074, "cells": 128, "mean_from_the_stack_with_no_layer": -0.512}, "r2SCAN": {"vacuum_step_hafnia_less_silica_eV": -0.35, "slab_gap_eV": 4.084, "highest_filled_state_shares": {"O": 0.95, "Si": 0.0, "Hf": 0.04, "Ga": 0.0, "Sr": 0.01}, "lowest_empty_state_shares": {"O": 0.65, "Si": 0.12, "Hf": 0.06, "Ga": 0.07, "Sr": 0.1}, "threshold_shift_V": -1.31, "largest_force_left_eV_per_angstrom": 0.782, "dopants": {"Ga": {"effective_coordination_number": 3.91, "oxygen_bond_angstrom": 1.839, "share_of_its_oxygens_on_Si": 0.71, "share_of_its_oxygens_on_Hf": 0.29}, "Sr": {"effective_coordination_number": 5.16, "oxygen_bond_angstrom": 2.528, "share_of_its_oxygens_on_Si": 0.42, "share_of_its_oxygens_on_Hf": 0.65}}, "Si_O_Si_bridges": 44, "oxygens_on_one_Si": 9, "O_O_bonds": 0}, "structure_from_the_learned_potentials": {"cell_angstrom": [10.5, 10.5, 29.0], "elements": "O O O O O O Si O O O O Si O Si O O O O O O Si Si O O O Si O O Si Si O O Si O O O Si Si O O O Si O Si O Si O O O O O Si Si Si O O Si Si O Si O Si O Si O O O Si O O O Si O Hf Hf O O Hf O Hf Hf O O Hf O O Hf O O O O O Hf Hf Hf O O O O O O Hf O Hf O O O Hf O Hf O Hf Hf Hf O O Hf O O O O O O Hf O O O O O O O O Hf O O O Hf Hf O O Hf Hf O O O O O O Ga Sr Sr Ga Sr O Sr O O O O Sr Sr", "tags": "01110010100100101010101110010100001011001011010001100111001001001101110112221122112222222111111122212222122211122111112121111222112112212122211111111111111111111", "positions_angstrom": [[5.513, 0.102, 5.573], [9.483, 0.681, 9.794], [10.04, 5.692, 11.986], [6.101, 7.082, 10.361], [1.048, 9.253, 6.337], [4.401, 6.578, 8.461], [4.396, 3.529, 9.736], [0.268, 1.223, 5.532], [4.843, 2.758, 13.528], [9.171, 1.807, 7.518], [7.974, 6.078, 5.404], [4.697, 1.644, 12.295], [6.774, 4.021, 6.382], [9.333, 6.546, 8.146], [7.811, 2.487, 10.856], [2.059, 8.61, 8.65], [8.339, 0.247, 12.084], [5.366, 3.629, 8.464], [9.253, 6.666, 9.754], [2.837, 3.448, 9.024], [5.015, 7.742, 9.39], [8.251, 4.642, 6.182], [4.844, 4.767, 10.703], [7.536, 5.331, 11.414], [5.867, 2.508, 16.105], [6.03, 10.327, 8.587], [4.247, 4.987, 6.419], [6.715, 0.196, 9.988], [10.263, 1.562, 8.67], [2.28, 8.622, 10.252], [8.074, 7.434, 7.591], [4.642, 2.486, 6.165], [9.298, 1.867, 5.898], [9.106, 3.44, 5.46], [3.323, 0.907, 12.731], [2.879, 0.58, 6.072], [7.242, 0.308, 13.27], [1.159, 6.02, 11.793], [4.71, 0.629, 8.046], [7.489, 8.835, 5.477], [0.635, 7.329, 17.589], [4.408, 0.924, 6.456], [1.436, 7.412, 10.964], [1.813, 0.776, 12.082], [7.22, 0.104, 7.534], [5.827, 3.383, 14.714], [5.75, 8.758, 8.35], [9.016, 5.047, 7.572], [2.831, 7.26, 6.516], [1.643, 2.174, 11.243], [1.86, 9.975, 11.055], [1.318, 0.357, 6.452], [1.547, 7.996, 7.243], [1.589, 3.336, 10.093], [1.816, 6.169, 13.228], [1.637, 4.728, 10.922], [7.268, 7.373, 6.157], [4.265, 6.544, 6.839], [5.797, 0.519, 12.541], [5.257, 3.793, 6.851], [1.049, 0.831, 7.989], [5.942, 5.795, 11.334], [5.643, 7.14, 6.197], [7.098, 10.354, 5.922], [4.546, 2.273, 10.807], [3.893, 8.42, 10.367], [0.276, 7.023, 7.525], [8.06, 0.958, 10.605], [7.136, 4.193, 14.192], [0.25, 3.006, 9.272], [8.124, 0.929, 5.26], [8.751, 6.452, 11.286], [0.367, 2.27, 18.046], [0.434, 1.894, 23.309], [0.434, 7.149, 23.308], [5.686, 3.047, 23.731], [4.265, 2.282, 18.463], [9.133, 3.434, 18.604], [9.188, 8.298, 23.732], [9.185, 9.734, 22.204], [0.43, 0.74, 19.604], [9.176, 9.937, 20.028], [2.179, 8.296, 23.734], [7.434, 7.15, 23.313], [7.433, 0.645, 21.723], [3.933, 0.644, 21.721], [2.184, 4.483, 22.211], [5.684, 8.298, 23.74], [9.184, 5.856, 23.681], [2.433, 7.276, 19.31], [3.892, 4.82, 17.989], [2.452, 9.112, 15.927], [7.44, 6.137, 19.622], [5.665, 3.722, 18.126], [7.566, 0.581, 19.58], [8.952, 3.04, 16.536], [7.437, 3.371, 21.916], [3.934, 5.896, 21.726], [0.437, 5.887, 21.728], [3.782, 9.997, 18.013], [0.436, 3.362, 21.919], [3.933, 7.147, 23.312], [5.681, 0.607, 23.678], [2.183, 9.732, 22.202], [0.35, 4.707, 18.028], [0.434, 8.611, 21.909], [2.187, 5.854, 23.682], [5.686, 4.487, 22.207], [9.525, 0.608, 15.8], [3.972, 6.073, 19.626], [4.925, 4.706, 15.21], [5.684, 9.735, 22.208], [9.188, 4.485, 22.21], [2.082, 8.825, 17.843], [5.714, 10.382, 20.08], [2.301, 2.57, 16.331], [0.465, 6.266, 19.294], [0.609, 10.126, 17.957], [2.182, 3.044, 23.739], [7.21, 2.34, 18.431], [3.934, 3.37, 21.922], [9.792, 7.85, 14.923], [2.141, 9.932, 20.083], [3.834, 0.614, 19.614], [5.683, 4.513, 20.01], [9.183, 0.604, 23.676], [3.935, 8.618, 21.923], [0.433, 0.637, 21.724], [9.062, 7.156, 19.173], [9.145, 4.764, 20.107], [7.433, 5.897, 21.728], [5.689, 7.068, 19.369], [7.768, 1.408, 16.309], [9.184, 3.046, 23.736], [5.682, 5.856, 23.68], [2.187, 4.732, 19.997], [7.434, 1.901, 23.305], [0.292, 2.138, 15.931], [7.433, 8.618, 21.922], [2.183, 0.602, 23.675], [3.933, 1.897, 23.307], [2.262, 3.366, 18.381], [2.152, 1.944, 19.764], [9.202, 1.93, 19.898], [0.869, 0.578, 13.334], [7.414, 1.606, 14.249], [7.466, 10.439, 17.624], [7.366, 6.864, 15.158], [6.149, 5.864, 14.372], [2.63, 4.198, 14.286], [8.924, 3.313, 12.71], [8.252, 8.032, 13.994], [1.245, 8.639, 13.965], [8.41, 7.727, 12.176], [9.215, 8.817, 17.198], [0.23, 3.606, 14.631], [7.471, 4.9, 17.99], [5.401, 6.222, 12.78], [7.242, 9.538, 14.241], [9.51, 5.56, 15.86], [3.847, 0.603, 15.944]]}, "structure_after_r2SCAN": {"cell_angstrom": [10.5, 10.5, 29.0], "elements": "O O O O O O Si O O O O Si O Si O O O O O O Si Si O O O Si O O Si Si O O Si O O O Si Si O O O Si O Si O Si O O O O O Si Si Si O O Si Si O Si O Si O Si O O O Si O O O Si O Hf Hf O O Hf O Hf Hf O O Hf O O Hf O O O O O Hf Hf Hf O O O O O O Hf O Hf O O O Hf O Hf O Hf Hf Hf O O Hf O O O O O O Hf O O O O O O O O Hf O O O Hf Hf O O Hf Hf O O O O O O Ga Sr Sr Ga Sr O Sr O O O O Sr Sr", "tags": "01110010100100101010101110010100001011001011010001100111001001001101110112221122112222222111111122212222122211122111112121111222112112212122211111111111111111111", "positions_angstrom": [[5.513, 0.102, 5.573], [9.558, 0.533, 9.693], [10.035, 5.768, 11.97], [6.007, 7.022, 10.444], [1.048, 9.253, 6.337], [4.401, 6.578, 8.461], [4.391, 3.495, 9.708], [0.268, 1.223, 5.532], [5.348, 2.833, 13.119], [9.171, 1.807, 7.518], [7.974, 6.078, 5.404], [4.875, 1.627, 12.11], [6.774, 4.021, 6.382], [9.333, 6.546, 8.146], [7.92, 2.316, 10.787], [2.059, 8.61, 8.65], [8.433, -0.074, 11.874], [5.366, 3.629, 8.464], [9.246, 6.699, 9.747], [2.837, 3.448, 9.024], [5.024, 7.731, 9.404], [8.251, 4.642, 6.182], [4.805, 4.689, 10.73], [7.546, 5.265, 11.294], [6.254, 1.9, 15.575], [6.03, 10.327, 8.587], [4.247, 4.987, 6.419], [6.742, 0.118, 9.97], [10.263, 1.562, 8.67], [2.299, 8.626, 10.256], [8.074, 7.434, 7.591], [4.642, 2.486, 6.165], [9.298, 1.867, 5.898], [9.106, 3.44, 5.46], [3.471, 1.043, 12.698], [2.879, 0.58, 6.072], [7.335, 0.256, 13.001], [1.175, 5.999, 11.791], [4.71, 0.629, 8.046], [7.489, 8.835, 5.477], [0.984, 6.797, 17.033], [4.408, 0.924, 6.456], [1.472, 7.415, 10.982], [1.971, 0.816, 12.081], [7.22, 0.104, 7.534], [6.537, 2.97, 14.31], [5.75, 8.758, 8.35], [9.016, 5.047, 7.572], [2.831, 7.26, 6.516], [1.664, 2.127, 11.169], [1.936, 9.957, 11.149], [1.318, 0.357, 6.452], [1.547, 7.996, 7.243], [1.591, 3.322, 10.068], [1.868, 6.057, 13.203], [1.55, 4.717, 10.857], [7.268, 7.373, 6.157], [4.265, 6.544, 6.839], [5.838, 0.362, 12.4], [5.257, 3.793, 6.851], [1.049, 0.831, 7.989], [5.94, 5.684, 11.372], [5.643, 7.14, 6.197], [7.098, 10.354, 5.922], [4.606, 2.136, 10.598], [3.908, 8.46, 10.344], [0.276, 7.023, 7.525], [8.149, 0.799, 10.492], [7.675, 4.146, 13.975], [0.214, 2.996, 9.3], [8.124, 0.929, 5.26], [8.703, 6.447, 11.264], [0.718, 1.739, 17.421], [0.755, 1.375, 22.705], [0.756, 6.63, 22.703], [6.008, 2.528, 23.127], [4.583, 1.801, 17.837], [9.47, 2.914, 17.97], [9.509, 7.779, 23.128], [9.506, 9.215, 21.599], [0.763, 0.246, 19.001], [9.491, 9.44, 19.425], [2.5, 7.777, 23.129], [7.755, 6.631, 22.708], [7.755, 0.126, 21.119], [4.255, 0.125, 21.117], [2.506, 3.964, 21.606], [6.006, 7.779, 23.136], [9.506, 5.337, 23.077], [2.788, 6.746, 18.748], [4.122, 4.345, 17.38], [2.794, 8.647, 15.402], [7.742, 5.57, 19.023], [5.964, 3.251, 17.356], [7.88, 0.146, 19.029], [9.281, 2.529, 15.913], [7.759, 2.852, 21.312], [4.256, 5.377, 21.121], [0.759, 5.368, 21.124], [4.139, 9.49, 17.451], [0.757, 2.842, 21.314], [4.255, 6.628, 22.708], [6.003, 0.088, 23.073], [2.504, 9.213, 21.598], [0.695, 4.196, 17.443], [0.756, 8.092, 21.305], [2.508, 5.335, 23.078], [6.007, 3.968, 21.602], [9.885, 0.124, 15.233], [4.339, 5.545, 19.034], [5.623, 4.174, 15.249], [6.005, 9.216, 21.604], [9.509, 3.966, 21.606], [2.432, 8.321, 17.324], [6.035, 9.902, 19.494], [2.638, 2.184, 15.749], [0.842, 5.705, 18.768], [0.946, 9.593, 17.388], [2.504, 2.524, 23.135], [7.542, 1.856, 17.841], [4.256, 2.851, 21.317], [9.806, 7.615, 14.64], [2.481, 9.418, 19.474], [4.176, 0.136, 19.019], [5.997, 4.025, 19.358], [9.504, 0.085, 23.072], [4.256, 8.099, 21.319], [0.755, 0.118, 21.12], [9.422, 6.573, 18.708], [9.46, 4.193, 19.514], [7.754, 5.378, 21.124], [6.024, 6.56, 18.735], [8.136, 0.809, 15.808], [9.506, 2.527, 23.132], [6.004, 5.337, 23.076], [2.484, 4.219, 19.426], [7.756, 1.382, 22.701], [0.651, 1.752, 15.231], [7.755, 8.099, 21.317], [2.504, 0.083, 23.07], [4.255, 1.378, 22.702], [2.561, 2.849, 17.818], [2.479, 1.434, 19.2], [9.553, 1.43, 19.289], [1.077, 0.654, 13.382], [7.688, 1.71, 13.681], [7.8, 9.909, 17.138], [7.293, 6.941, 15.17], [6.491, 5.574, 14.374], [3.1, 4.266, 14.372], [9.333, 3.3, 12.358], [8.198, 8.005, 13.975], [1.183, 8.586, 13.785], [8.226, 7.675, 12.154], [9.492, 8.274, 17.018], [0.632, 3.426, 14.164], [7.818, 4.397, 17.359], [5.472, 5.93, 12.885], [7.345, 9.713, 14.233], [9.911, 5.239, 15.405], [4.219, 0.155, 15.434]]}, "run_times": ["melt and quench of 2 cells with the learned potential PET-MAD, 64 runs (161 atoms): 2,079 to 7,228 s each on 4 vCPUs (AMD EPYC, Intel Xeon).", "r²SCAN relaxation, 128 runs (161 atoms): 100 to 903 s each on 16 vCPUs (AMD EPYC, Intel Xeon).", "HSE06 single point, 4 runs (161 atoms): 386 to 603 s each on 16 vCPUs (AMD EPYC)."]}